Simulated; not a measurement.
{"formula": "Cs3Sb2I9", "space_group": "P-3m1", "property": "an insulator's quasiparticle gap, as photoemission measures it", "method": {"name": "G₀W₀, starting from the crystal as relaxed in r²SCAN+rVV10", "program": "dft", "settings": {"start": "r²SCAN"}, "as_run": ["G₀W₀ from r²SCAN, by the DFT code, on the structure that r²SCAN+rVV10 relaxed in the DFT code, with the screening's full dependence on frequency and without spin–orbit coupling or phonons."], "by_quantity": ["band gap, least direct gap: G₀W₀ from r²SCAN"], "in_general": "One step of many-body perturbation theory corrects a starting functional's band edges for screened exchange and correlation. Excitons, phonons and spin–orbit coupling, which usually lower absorption edges, are left out. Started from r²SCAN it averaged 0.1 eV above 24 simple solids' measured gaps, and started from HSE06 0.3, scattering by 0.2. From r²SCAN, shallow filled d levels left gaps too narrow, by 1.4 eV in CuCl and 0.5 in ZnO, probably partly because our basis is incomplete. The DFT code calculates the quasiparticle levels. Our own scripts extrapolate them in plane waves and k-points, interpolate the corrections onto the crystal's denser bands, and for heavy atoms may estimate spin–orbit coupling from its effect in r²SCAN."}, "notes": ["G₀W₀ from r²SCAN, by the DFT code, on the structure that r²SCAN+rVV10 relaxed in the DFT code, with the screening's full dependence on frequency and without spin–orbit coupling or phonons."], "caution": "Some of these results are doubtful; see the notes after them.", "structure": {"cell": {"a": 8.39, "c": 10.364}, "sites": [["Cs", "1a", 0, 0, 0], ["Cs", "2d", "1/3", "2/3", 0.3294], ["Sb", "2d", "1/3", "2/3", 0.8105], ["I", "3e", 0.5, 0, 0], ["I", "6i", 0.1656, 0.8344, 0.6614]], "relaxed_in": "r²SCAN+rVV10", "starting_structure": "a measured one from the Crystallography Open Database"}, "values": {"band_gap_by_G₀W₀_from_r²SCAN_in_eV": 2.38, "least_direct_gap_by_G₀W₀_from_r²SCAN_in_eV": 2.41, "excess_of_the_least_direct_gap_over_the_band_gap_by_G₀W₀_from_r²SCAN_in_eV": 0.03}, "notes_on_the_results": {"notes": ["Band gap by G₀W₀: 2.38 eV, indirect, from a point near k = (0.13, 0.07, 0) to Γ. At their nearest, the two edges' k-points lie 0.15 Å⁻¹ apart. The least direct gap is 2.41 eV, at Γ. Here k is in the reciprocal axes of the conventional cell.", "In r²SCAN without rVV10, G₀W₀'s two edge states lie 1.55 eV apart. With bare exact exchange in place of r²SCAN's exchange and correlation they would lie 6.0 eV apart, so screening takes back 3.6 eV. The quasiparticles' weights Z are 0.76 at the top and 0.78 at the bottom.", "Convergence: 9 k-points, with the screening and the empty bands cut off at 100 eV, give an unconverged 2.28 eV. Extrapolating the mesh, from 4 and 9 points, changes that by +0.01 eV. Extrapolating the basis, by runs with harder PAW files and cutoffs of up to 260 eV on a coarser mesh, and by a remainder that is fitted to higher cutoffs in small cells, changes it by +0.09 eV. An edge lies between the mesh's points, where the correction is interpolated. The numerical error is about ±0.06 eV, mostly from the basis.", "Spin–orbit coupling narrows r²SCAN's gap by 0.13 eV, and with its effect on each edge G₀W₀ would give about 2.24 eV."], "on_the_method": {"caveats": ["An edge lies between the mesh's points, where the correction is interpolated. The numerical error is about ±0.06 eV, mostly from the basis."], "uncertainty_of_the_calculation": {"band gap": "0.06 eV"}}}, "run_times": {"this_calculation": ["G₀W₀@r²SCAN quasiparticle energies with their ground state, 3 runs (14 atoms): from 21 s (1 k-point, 1,540 bands, 100 eV screening cutoff) to 72 s (1 k-point, 1,655 bands, 105 eV screening cutoff) on 4 vCPUs (AMD EPYC), summing to 2.2 min.", "G₀W₀@r²SCAN quasiparticle energies with their ground state, 2 runs (14 atoms): 26 s (9 k-points, 1,540 bands, 100 eV screening cutoff) and 61 s (1 k-point, 3,152 bands, 165 eV screening cutoff) on 16 vCPUs.", "G₀W₀@r²SCAN quasiparticle energies with their ground state (14 atoms, 1 k-point, 6,126 bands, 260 eV screening cutoff): 66 s on 60 vCPUs (AMD EPYC).", "r²SCAN+rVV10 single point with band energies, 2 runs (14 atoms, 18 k-points, bands at 2 k-points): 11 to 29 s each on 4 vCPUs.", "r²SCAN single point, 2 runs (14 atoms): 10 s (18 k-points) and 1.7 min (100 k-points) on 4 vCPUs.", "r²SCAN single point with band energies (14 atoms, 18 k-points, bands at 35 k-points): 10 s on 16 vCPUs (AMD EPYC).", "r²SCAN single point with band energies, 3 runs (14 atoms, 18 k-points): from 44 s (bands at 3 k-points) to 1.8 min (bands at 23 k-points) on 4 vCPUs (Intel Xeon), summing to 4.1 min.", "r²SCAN+SOC single point with band energies (14 atoms, 18 k-points, with a search for the band edges over many further k-points): 42 s on 16 vCPUs (Intel Xeon).", "Together these used 2.3 vCPU-hours."]}}